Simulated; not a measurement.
{"formula": "TeSeF", "space_group": "P-1", "property": "electric field gradients and quadrupole couplings", "method": {"name": "r²SCAN+rVV10", "program": "dft", "known_error": "In our tests on 74 crystals, 83 quadrupole couplings of various elements lay typically 10% from the measured ones, and within 25% four times in five, though small ones can be far off."}, "notes": ["The gradients are for atoms at rest. Vzz is the tensor's principal value of largest size.", "Spin–orbit coupling is left out, which can move the gradients at and beside Te. In our tests it moved some heavy elements' by next to nothing, and Bi's in Bi₂Se₃ by over half."], "caution": "Some of these results are doubtful; see the notes after them.", "structure": {"cell": {"a": 3.737, "b": 6.047, "c": 7.092, "alpha": 109.96, "beta": 103.79, "gamma": 107.13}, "sites": [["Te", "2i", 0.181, 0.0879, 0.2563], ["Se", "2i", 0.5291, 0.2495, 0.7738], ["F", "2i", 0.2758, 0.6605, 0.735]], "relaxed_in": "r²SCAN+rVV10", "starting_structure": "a calculated one from the Alexandria database"}, "values": {"sites": {"Te": {"Vzz_1e21_V_per_m2": -47.2, "asymmetry": 0.92}, "Se": {"Vzz_1e21_V_per_m2": 30.5, "asymmetry": 0.79}, "F": {"Vzz_1e21_V_per_m2": 9.36, "asymmetry": 0.49, "Vzz_axis": "towards a neighbouring Te"}}}, "ground_state": {"method": "r²SCAN+rVV10", "program": "dft", "energy_above_hull_meV_per_atom": 126, "magnetic_order": "none"}, "notes_on_the_results": {"notes": ["By Löwdin's projections, F's p orbital along the axis of Vzz holds 1.76 electrons, and the two across it 1.93 each on average. These counts move charge from anions to cations, so they compare only between sites with like neighbours, and to about 0.03 electron. In our tests an imbalance of under 0.2 electron followed the gradient poorly.", "At Te and Se, a coarser mesh of k-points may change the gradient by up to a quarter, or by 0.04 × 10²¹ V/m² where it is small.", "Where the asymmetry is near 1, Vzz's sign and axis say little.", "The remaining notes are on the crystal's structure and ground state.", "The ground state's bands, in r²SCAN+rVV10, touch or overlap only slightly, and that functional can close a real gap."]}, "run_times": {"this_property": ["r²SCAN+rVV10 single point with electric field gradients, 2 runs (6 atoms): 17 s (1,584 k-points) and 37 s (3,388 k-points) on 16 vCPUs (AMD EPYC).", "r²SCAN+rVV10 single point (6 atoms, 704 k-points): 16 s on 16 vCPUs (AMD EPYC).", "Together these used 19 vCPU-minutes."]}}